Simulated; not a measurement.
{"formula": "SrCuTiSe3", "space_group": "Cmcm", "property": "effective masses", "method": {"name": "r²SCAN without spin–orbit coupling or phonons, as the bare bands' conductivity masses, averaged over each edge's carriers at 300 K", "program": "The DFT code and BoltzTraP2 26.3.1", "known_error": "We have no test on magnets, whose masses depend strongly on the functional."}, "notes": ["A carrier's mass is the harmonic mean over directions.", "The distance to the next band is the least at one k-point, among the states within 0.1 eV of the edge.", "A density-of-states mass is that of one band with both spins which would hold as many carriers.", "The moments are held in their order, which a real crystal may have lost at 300 K. Another order, even of nearly the same energy, can halve or double a heavy mass.", "Coordinates of k are in the reciprocal axes of the conventional cell.", "The remaining notes are on the crystal's structure and ground state.", "r²SCAN can choose the wrong magnetic order, or give one to a crystal that really has none."], "caution": "Some of these results are doubtful; see the notes after them.", "structure": {"cell": {"a": 3.958, "b": 13.346, "c": 9.928}, "sites": [["Sr", "4c", 0, 0.2442, 0.25], ["Cu", "4c", 0, 0.529, 0.25], ["Ti", "4a", 0, 0, 0], ["Se", "4c", 0, 0.9252, 0.25], ["Se", "8f", 0, 0.3686, 0.5518]], "relaxed_in": "r²SCAN", "starting_structure": "a calculated one from the Alexandria database"}, "values": {"electron_mass_mₑ": 1.3, "electron_masses_by_direction_mₑ": {"along c": 0.6, "along a": 1.7, "along b": 24}, "electron_density_of_states_mass_mₑ": 1.8, "effective_density_of_conduction_states_at_300_K_per_cm3": 6.3e+19, "conduction_bottom_at": "near k = (0.53, 0, 0)", "distance_to_the_next_conduction_band_of_its_spin_eV": 0.33, "distance_to_the_conduction_bottom_of_the_other_spin_eV": 0.52, "hole_mass_mₑ": 2.8, "hole_masses_by_direction_mₑ": {"along a": 1.4, "along c": 4.5, "along b": 7.1}, "hole_density_of_states_mass_mₑ": 5.6, "effective_density_of_valence_states_at_300_K_per_cm3": 3.3e+20, "valence_top_at": "near k = (0.22, 0, 0.5)", "distance_to_the_next_valence_band_of_its_spin_eV": 0.0, "distance_to_the_valence_top_of_the_other_spin_eV": 0.27}, "ground_state": {"method": "r²SCAN", "program": "dft", "energy_above_hull_meV_per_atom": 54, "magnetic_order": "ferromagnetic", "kind_of_order_is_decided_in_this_method": false}, "notes_on_the_results": {"notes": ["HSE06 puts the valence top at Γ, so the holes' masses may differ from these.", "The gap of these bands, 0.31 eV, is well under HSE06's, 1.34, but HSE06 can overstate the gaps of such compounds, so either may be the nearer.", "The real crystal may be a metal, without these band edges.", "The remaining notes are on the crystal's structure and ground state.", "The magnetic order is undecided, since the lowest states are too close to rank with confidence.", "Without a U, the gap in r²SCAN of a compound with moments on an open d shell can be several times too narrow."]}, "run_times": {"this_property": ["r²SCAN single point with band energies, 6 runs (12 atoms, 160 k-points, spin-polarised): from 14 s (bands at 2 k-points) to 59 s (bands at 288 k-points) on 16 vCPUs (Intel Xeon), summing to 3.3 min.", "BoltzTraP2, band interpolation and Boltzmann transport (12 atoms, 10 bands, 562 irreducible k-points): 7 s on 4 vCPUs (Intel Xeon).", "Together these used 54 vCPU-minutes."]}}